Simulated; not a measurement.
{"formula": "Rb2SiS3", "space_group": "C2/m", "property": "band gap under pressure", "method": {"name": "r²SCAN+rVV10, from cells of slightly less and more volume with the shape and atoms relaxed, at 0 K", "program": "dft", "known_error": "In our tests of r²SCAN on nine mostly stiff crystals without moments, the gap's dE/d ln V was on average 1.0 eV from the measured one and its dE/dP 7 meV per GPa, though a soft crystal's error per GPa can be many times that."}, "notes": ["The remaining notes are on the crystal's structure and ground state.", "The gap in r²SCAN+rVV10 is typically 20 to 30% too narrow, by our tests."], "caution": "Some of these results are doubtful; see the notes after them.", "structure": {"cell": {"a": 13.145, "b": 6.821, "c": 9.48, "beta": 124.97}, "sites": [["Rb", "4i", 0.0809, 0, 0.3615], ["Rb", "4i", 0.303, 0, 0.1868], ["Si", "4i", 0.3844, 0, 0.8207], ["S", "4g", 0, 0.2627, 0], ["S", "4i", 0.2106, 0, 0.7773], ["S", "4i", 0.389, 0, 0.6059]], "relaxed_in": "r²SCAN+rVV10", "starting_structure": "a measured one from the Crystallography Open Database"}, "values": {"gap_slope_with_pressure_meV_per_GPa": 7.9, "gap_slope_with_log_volume_eV": -0.16, "least_direct_gap_slope_with_log_volume_eV": -0.65, "hydrostatic_bulk_modulus_GPa": 20.6}, "ground_state": {"method": "r²SCAN+rVV10", "program": "dft", "energy_above_hull_meV_per_atom": 0, "band_gap_eV": 3.21, "magnetic_order": "none"}, "notes_on_the_results": {"notes": ["With 2% less and more volume (steps of 0.02 in ln V), and the shape and atoms relaxed, the pressure changes by +0.44 and −0.39 GPa, which is a bulk modulus of 20.6 GPa. Each 1% of volume changes a by 0.43%, b by 0.34% and c by 0.40%, and the angles too.", "The r²SCAN+rVV10 gap changes by +4 meV when squeezed and by −3 meV when stretched, so dE/d ln V is −0.16 eV and dE/dP is 7.9 meV per GPa.", "The least direct gap changes by +14 meV when squeezed and by −12 meV when stretched, so its dE/d ln V is −0.65 eV and its dE/dP is 31.3 meV per GPa.", "A slope of under 1 eV in the volume is within the method's error, so even its sign is unsure."]}, "run_times": {"this_property": ["r²SCAN+rVV10 relaxation in a fixed cell, 7 runs (12 atoms, 120 k-points): from 9 s (1 step) to 20 s (5 steps) on 16 vCPUs (AMD EPYC), summing to 1.8 min.", "r²SCAN+rVV10 single point with band energies, 3 runs (12 atoms, 36 k-points, bands at 48 k-points): 8 to 9 s each on 16 vCPUs (AMD EPYC), summing to 25 s.", "Together these used 35 vCPU-minutes."]}}